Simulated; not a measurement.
{"formula": "AgCoO2", "space_group": "P6_3/mmc", "property": "point defect", "of": {"defect": "Ag vacancy", "site": ["Ag", "2a", 0, 0, 0]}, "method": {"name": "r²SCAN supercell at one k-point, searched from several starting structures in PBEsol, corrected for its size, and set against HSE06's band edges", "program": "VASP 6.6.1, with our DFT code for the band edges and the permittivity, and pydefect 0.10.1 for the correction"}, "notes": ["This method has missed carriers that trap themselves on low-spin Co in its oxides, so it may miss one on Co here, and a level near a band edge may in truth be deeper.", "The remaining notes are on the crystal's structure and ground state.", "r²SCAN puts Cu's and Ag's filled d levels too high, so such a compound's gap is typically 0.8 to 1.5 eV too narrow, and can close."], "caution": "Some of these results are doubtful; see the notes after them.", "structure": {"cell": {"a": 2.859, "c": 24.565}, "sites": [["Ag", "2a", 0, 0, 0], ["Ag", "2c", "1/3", "2/3", 0.25], ["Co", "4f", "1/3", "2/3", 0.625], ["O", "4e", 0, 0, 0.0861], ["O", "4f", "1/3", "2/3", 0.1639]], "relaxed_in": "r²SCAN", "starting_structure": "a calculated one from the Materials Project"}, "values": {"host_band_gap_eV": 2.76, "stable_charges": [0, -1], "further_charges_may_be_stable": true, "transition_levels": [{"charges": "0/-1", "above_valence_band_eV": null, "below_conduction_band_eV": null}], "formation_energy_with_fermi_level_at_valence_band_top_eV": {"0": null, "-1": 2.28}, "formation_energy_with_fermi_level_in_mid_gap_eV": 0.9, "growth_for_these_energies": {"favours_the_defect": "most", "chemical_potentials_from_elements_at_0_K_eV": {"Ag": -0.07}, "in_equilibrium_with": ["O₂ gas at 1000 K and 1 bar", "solid Co₃O₄ from the Materials Project"]}, "opposite_growth": {"chemical_potentials_from_elements_at_0_K_eV": {"Ag": 0.0}, "in_equilibrium_with": ["elemental Ag"], "adds_to_formation_energy_eV": 0.07}, "unpaired_electrons": {"0": 1, "-1": 0}}, "ground_state": {"method": "r²SCAN", "program": "our DFT code", "energy_above_hull_meV_per_atom": 0, "magnetic_order": "none"}, "notes_on_the_results": {"notes": ["Charges from +1 to −1 were calculated, in a supercell of 144 atoms whose images lie 8.6 Å apart. There, at one mean-value k-point, away from Γ, VASP relaxed ten defect structures with PBEsol, and then, with r²SCAN, the best at each charge that the defect held. A relaxation stops, often at its first step in the second functional, once it is predicted to gain under 4 meV more in the first or 8 meV in the second, and that gain is counted. One that runs out of steps may have up to 50 meV left. The size correction (after Kumagai and Oba) uses a static permittivity of 11.2 to 13.1 by axis. Of two sites it is on the one that is lowest at a charge of −1, by 0.00 eV in PBEsol. Its other charges were started only there, and on another site its levels may differ.", "Aligned by the mean electrostatic potential, HSE06's valence-band top lies 1.18 eV below r²SCAN's, and its conduction-band bottom 0.53 eV above r²SCAN's, whose gap is 1.04 eV with the supercell's settings. Unless it is said below, a deep level stays put while those edges move, so its depth changes by that edge's shift.", "At a charge of 0 the hole has a wide orbital made of the band's own states, so that hole's energy is counted from the valence-band top, and moves with it from r²SCAN to HSE06.", "At a charge of −1, its 2 nearest O (at first 2.12 Å away) move by under 0.05 Å on average. At a charge of 0, with one unpaired electron, its 2 nearest O (at first 2.12 Å away) move by under 0.05 Å on average.", "These further numbers aren't settled. A state at a charge of +1 isn't counted, since a carrier is too loosely held for this method to be trusted on its energy. If it is counted, then by r²SCAN's own states, at +1, 0 and −1, (+1/0) lies 0.03 eV above the valence-band top. A carrier in a wide orbital is counted from its band edge there, and moves with it from r²SCAN to HSE06. The energy of a hole in a wide orbital depends on the cell. At its one k-point, the perfect crystal's highest filled level lies 0.04 eV below the valence-band top. At a charge of 0 the search for a trapped hole found one that is bound by 0.28 eV, but only 22% of it lies on its leading atom. The distortion that traps the hole costs 0.13 eV, so that its light would peak at 2.35 eV.", "At a charge of 0 no state was found that holds the hole tightly, but it may well trap itself on Co, so that charge's energy and levels aren't settled.", "These numbers aren't settled, and are only for information. With the Fermi level at the valence-band top, the formation energy came out at 2.16 eV at a charge of 0. Counted from the valence-band top, the runs put the level (0/−1) at 0.12 eV.", "O₂ is taken as no richer than at 1000 K and 1 bar, and all else is at 0 K. With the Fermi level less than 0.48 eV below the conduction-band bottom its energy is below zero, so it would form until it had pushed the Fermi level back.", "The host's Co may turn high-spin beside a defect, which wasn't sought, so lower states may have been missed. HSE06 may make the gap of a non-magnetic compound of Co far too wide, as it does pyrite's by over 1 eV, so levels may lie nearer one edge or both than is given. The edges' error also passes into the formation energies of charged states, and of those with a shallow or localised carrier."], "on_the_method": {"known_error": "This sort of defect wasn't checked systematically, but donors' levels deeper than 0.1 eV were 0.4 eV from measured ones on average, and anion vacancies' 0.6 eV; formation energies were 0.5 eV off for Schottky and Frenkel pairs, nearly all in halides, and a like calculation of neutral oxygen vacancies was 0.8 eV off."}}, "run_times": {"this_property": ["Our DFT code, r²SCAN single point (16 atoms, 64 k-points): 5 s on 4 vCPUs (AMD EPYC).", "Our DFT code, HSE06 single point with band energies (16 atoms, 200 k-points, bands at 4 k-points): 2.2 min on 16 vCPUs (Intel Xeon).", "Our DFT code, r²SCAN single point with band energies (16 atoms, 200 k-points, bands at 4 k-points): 9 s on 4 vCPUs (AMD EPYC).", "Our DFT code, r²SCAN DFPT Γ-point phonons, permittivity and Born charges with their ground state (16 atoms, 242 k-points, further k-points of its own for the field's response): 3.3 min on 16 vCPUs (Intel Xeon).", "pydefect, finite-size charge corrections, 13 runs: 2 to 7 s each on 4 vCPUs, summing to 37 s.", "Its runs, timed or not, include those on the perfect crystal, and any on an element, but not those behind its hull of competing phases."]}}